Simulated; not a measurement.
{"formula": "Hf2FeP", "space_group": "P2_1/m", "property": "relaxed structure and formation energy", "method": {"name": "r²SCAN", "program": "dft", "known_error": "On magnetic metals in our tests, it missed measured formation enthalpies by 0.08 eV per atom and volumes by 2% on average. Its competing phases and elements may have used any of our builds. Put on one zero, their energies agreed within 0.13 meV per atom in nine of ten, but about one magnetic run in fifty ended in another state."}, "notes": ["A learned potential took the relaxation's first steps, and DFT finished it. No distortion of lower symmetry was looked for, except any that an order of spins or orbitals brings, so the crystal may be unstable against one.", "The values with spin–orbit coupling rest on a further run, with no atom moved and the spins started along c. All the others leave it out.", "The hull is built from a list of measured and predicted phases of these elements, in the same method. Most of those were relaxed by a learned potential and then loosely by DFT, which in a few left the potential's cell as it was.", "In our tests the cohesive energies of 22 transition metals missed by 0.4 eV per atom on average, and a compound carries its elements' errors in proportion.", "The states at the Fermi level are averaged over about 0.1 eV.", "A label such as Hf1 counts that element's sites, in the structure's order.", "The formation energy is relative to hcp Hf, ferromagnetic bcc Fe and black P (measured enthalpies usually start from red P or else from white P, which lies higher).", "Our list of phases has no other structure of this formula, so none was compared.", "r²SCAN puts the magnetic metals Cr, Fe and Co too low in energy beside many of their compounds, so one that has been made can seem unstable, most of all where that element is among its competing phases. In our tests, the formation energies of CoSb, Co₂P, Zr₂Co, HfCo₂, FeGe, FeSi and Cr₃Si lay about 0.1 to 0.2 eV per atom above measured ones, but those of Pt's alloys with Cr or Fe (CrPt₃, FePt, FePt₃ and Fe₃Pt) lay about as far below.", "r²SCAN can give a metal moments that are too large, or that the real one lacks, and can choose the wrong order."], "values": {"formation_energy_eV_per_atom": -0.772, "energy_above_hull_meV_per_atom": 112, "cohesive_energy_eV_per_atom": 5.97, "band_gap_eV": 0.0, "states_at_fermi_level_per_eV_per_atom": 0.4, "unenhanced_sommerfeld_coefficient_mJ_per_K2_per_mol_of_atoms": 0.94, "density_g_per_cm3": 11.18, "volume_Å3_per_atom": 16.48, "magnetic_order": "antiferromagnetic", "kind_of_order_is_decided_in_this_method": true, "net_moment_μB_per_formula_unit": 0.0, "formation_energy_with_spin_orbit_eV_per_atom": -0.775, "band_gap_with_spin_orbit_eV": 0.0, "states_at_fermi_level_with_spin_orbit_per_eV_per_atom": 0.4, "dimensions_of_bonding": 3, "is_polar": false, "nearest_neighbours_Å": {"Fe–P": 2.32, "Hf–Fe": 2.64}, "neighbours": {"Hf1": "3 Fe (2 at 2.64 and 1 at 2.88 Å), 4 P (2 at 2.71, 1 at 2.73 and 1 at 2.87 Å) and 8 Hf at 3.30 to 3.51 Å", "Hf2": "4 Fe (2 at 2.69, 1 at 2.71 and 1 at 2.94 Å), 3 P (2 at 2.70 and 1 at 2.87 Å) and 8 Hf (2 at 3.28, 4 at 3.33 and 2 at 3.51 Å)", "Fe": "2 P at 2.32 Å (99° apart) and 7 Hf at 2.64 to 2.94 Å", "P": "2 Fe at 2.32 Å (99° apart) and 7 Hf at 2.70 to 2.87 Å"}, "shortest_distances_of_other_pairs_Å": {"Fe–Fe": 3.51}, "lowest_mixture_of_other_formulas": [{"formula": "Hf3P2", "space_group": "Pnma", "share_of_atoms": 0.625, "formation_energy_eV_per_atom": -1.26, "structure_is_from": "the Materials Project"}, {"formula": "HfFe2", "space_group": "Fd-3m", "share_of_atoms": 0.375, "formation_energy_eV_per_atom": -0.256, "structure_is_from": "the Materials Project"}], "energy_above_that_mixture_meV_per_atom": 112}, "structure": {"cell": {"a": 5.243, "b": 3.512, "c": 7.559, "beta": 108.7}, "sites": [["Hf", "2e", 0.2107, 0.25, 0.425], ["Hf", "2e", 0.7214, 0.25, 0.9316], ["Fe", "2e", 0.1291, 0.25, 0.7838], ["P", "2e", 0.6323, 0.25, 0.2874]], "relaxed_in": "r²SCAN", "before_relaxation": {"source": "a calculated one from the Alexandria database", "space_group": "P2_1/m", "cell": {"a": 5.184, "b": 3.608, "c": 7.392, "beta": 109.25}, "sites": [["Hf", "2e", 0.1998, 0.25, 0.4159], ["Hf", "2e", 0.7315, 0.25, 0.9383], ["Fe", "2e", 0.1372, 0.25, 0.7825], ["P", "2e", 0.6352, 0.25, 0.2878]]}}, "notes_on_the_results": {"notes": ["Through its 4 P, Hf1 shares edges with 5 Hf, and corners with 14 Hf (Hf–P–Hf 76 to 152°). Through its 3 P, Hf2 shares edges with 3 Hf, and corners with 12 Hf (Hf–P–Hf 76 to 152°). That count leaves out Fe.", "The relaxed crystal is itself among the listed phases, one built by analogy with a form of Hf₂NiP."]}, "run_times": {"relaxation_and_ground_state": ["The learned potential PET-OMat, first guess at the structure, which DFT may not use (8 atoms): 14 s on 4 vCPUs (AMD EPYC).", "r²SCAN single point, 9 runs (8 atoms): from 14 s (80 k-points, spin-polarised) to 46 s (240 k-points, spin-polarised, light settings) on 4 vCPUs (AMD EPYC), summing to 4.3 min.", "r²SCAN single point, 15 runs (spin-polarised): from 9 s (8 atoms, 288 k-points, light settings) to 46 s (8 atoms, 672 k-points) on 16 vCPUs (AMD EPYC), summing to 5.4 min.", "r²SCAN relaxation, 3 runs (spin-polarised): from 28 s (8 atoms, 288 k-points, 6 steps) to 54 s (16 atoms, 144 k-points, 6 steps) on 16 vCPUs (AMD EPYC), summing to 1.9 min.", "r²SCAN single point with band energies (8 atoms, 672 k-points, bands at 465 k-points, spin-polarised): 74 s on 16 vCPUs (AMD EPYC).", "r²SCAN single point with density of states (8 atoms, 144 k-points, 1,152-point k-mesh for the density of states, spin-polarised): 28 s on 16 vCPUs (AMD EPYC).", "r²SCAN+SOC single point with density of states (8 atoms, 144 k-points, 1,152-point k-mesh for the density of states): 2.0 min on 16 vCPUs (AMD EPYC).", "Together these used 3.2 vCPU-hours."]}}